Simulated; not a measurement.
{"formula": "MgSn5Br12", "space_group": "C2/m", "property": "electric field gradients and quadrupole couplings", "method": {"name": "r²SCAN+rVV10", "program": "dft", "known_error": "In our tests on 74 crystals, 83 quadrupole couplings of various elements lay typically 10% from the measured ones, and within 25% four times in five, though small ones can be far off."}, "notes": ["The gradients are for atoms at rest. Vzz is the tensor's principal value of largest size. A coupling is the size of eQVzz/h, for the isotope's tabulated quadrupole moment Q (Stone, IAEA, INDC(NDS)-0833, 2021). A site's number counts its element's sites in the structure's order.", "Spin–orbit coupling is left out, which can move the gradients at and beside Sn. In our tests it moved some heavy elements' by next to nothing, and Bi's in Bi₂Se₃ by over half.", "The remaining notes are on the crystal's structure and ground state.", "The gap of a halide in r²SCAN+rVV10 is typically 25 to 35% too narrow, by our tests."], "values": {"sites": {"Mg": {"Vzz_1e21_V_per_m2": 0.127, "asymmetry": 0.04, "isotope": "25Mg", "quadrupole_coupling_size_MHz": 0.612, "highest_NQR_line_MHz": 0.183}, "Sn1": {"Vzz_1e21_V_per_m2": 1.31, "asymmetry": 0.48}, "Sn2": {"Vzz_1e21_V_per_m2": 3.11, "asymmetry": 0.01}, "Sn3": {"Vzz_1e21_V_per_m2": 1.33, "asymmetry": 0.26}, "Br1": {"Vzz_1e21_V_per_m2": 0.62, "asymmetry": 0.64, "Vzz_axis": "along b", "isotope": "79Br", "quadrupole_coupling_size_MHz": 4.61, "highest_NQR_line_MHz": 2.46}, "Br2": {"Vzz_1e21_V_per_m2": -6.29, "asymmetry": 0.62, "Vzz_axis": "at 38° to its shortest bond (to Mg)", "isotope": "79Br", "quadrupole_coupling_size_MHz": 46.9, "highest_NQR_line_MHz": 24.9}, "Br3": {"Vzz_1e21_V_per_m2": -6.13, "asymmetry": 0.64, "Vzz_axis": "at 38° to its shortest bond (to Mg)", "isotope": "79Br", "quadrupole_coupling_size_MHz": 45.8, "highest_NQR_line_MHz": 24.4}, "Br4": {"Vzz_1e21_V_per_m2": 1.51, "asymmetry": 0.63, "Vzz_axis": "at 52° to its shortest bond (to Sn)", "isotope": "79Br", "quadrupole_coupling_size_MHz": 11.3, "highest_NQR_line_MHz": 6.0}}}, "structure": {"cell": {"a": 7.331, "b": 12.701, "c": 12.82, "beta": 100.99}, "sites": [["Mg", "2a", 0, 0, 0], ["Sn", "2d", 0, 0.5, 0.5], ["Sn", "4g", 0, 0.3333, 0], ["Sn", "4h", 0, 0.1677, 0.5], ["Br", "4i", 0.1201, 0, 0.367], ["Br", "4i", 0.2614, 0, 0.8771], ["Br", "8j", 0.1922, 0.151, 0.1232], ["Br", "8j", 0.1219, 0.3345, 0.3622]], "relaxed_in": "r²SCAN+rVV10", "starting_structure": "a calculated one from the Alexandria database"}, "ground_state": {"method": "r²SCAN+rVV10", "program": "dft", "energy_above_hull_meV_per_atom": 50, "magnetic_order": "none"}, "notes_on_the_results": {"notes": ["By Löwdin's projections, Br2's p orbital along the axis of Vzz holds 1.88 electrons, and the two across it 1.79 each on average; Br3's p orbital along the axis of Vzz holds 1.88 electrons, and the two across it 1.79 each on average; Br4's p orbital along the axis of Vzz holds 1.78 electrons, and the two across it 1.78 each on average. These counts move charge from anions to cations, so they compare only between sites with like neighbours, and to about 0.03 electron. In our tests an imbalance of under 0.2 electron followed the gradient poorly."]}, "run_times": {"this_property": ["r²SCAN+rVV10 single point with electric field gradients (18 atoms, 75 k-points): 20 s on 16 vCPUs (Intel Xeon).", "r²SCAN+rVV10 single point (18 atoms, 75 k-points): 24 s on 16 vCPUs (Intel Xeon).", "Together these used 12 vCPU-minutes."]}}